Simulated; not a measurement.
{"formula": "Ag4V2O7", "space_group": "Pbca", "property": "an insulator's quasiparticle gap, as photoemission measures it", "method": {"name": "G₀W₀, starting from the crystal as relaxed in r²SCAN", "program": "dft", "settings": {"start": "r²SCAN"}, "as_run": ["G₀W₀ from r²SCAN, by the DFT code, on the structure that r²SCAN relaxed in the DFT code, with the screening's full dependence on frequency and without spin–orbit coupling or phonons."], "by_quantity": ["band gap, least direct gap: G₀W₀ from r²SCAN"], "in_general": "One step of many-body perturbation theory corrects a starting functional's band edges for screened exchange and correlation. Excitons, phonons and spin–orbit coupling, which usually lower absorption edges, are left out. Started from r²SCAN it averaged 0.1 eV above 24 simple solids' measured gaps, and started from HSE06 0.3, scattering by 0.2. Those tests extrapolated the basis, where this calculation takes the DFT code's correction for it, and their errors needn't hold where compact d or f levels form a band edge. The DFT code calculates the quasiparticle levels. Our own scripts extrapolate them in k-points, apply the DFT code's correction for the incomplete basis, interpolate the corrections onto the crystal's denser bands, and for heavy atoms may estimate spin–orbit coupling from its effect in r²SCAN."}, "notes": ["G₀W₀ from r²SCAN, by the DFT code, on the structure that r²SCAN relaxed in the DFT code, with the screening's full dependence on frequency and without spin–orbit coupling or phonons."], "caution": "Some of these results are doubtful; see the notes after them.", "values": {"band_gap_by_G₀W₀_from_r²SCAN_in_eV": 2.99, "least_direct_gap_by_G₀W₀_from_r²SCAN_in_eV": 2.99, "excess_of_the_least_direct_gap_over_the_band_gap_by_G₀W₀_from_r²SCAN_in_eV": 0}, "structure": {"cell": {"a": 10.783, "b": 14.11, "c": 18.734}, "sites": [["Ag", "8c", 0.0016, 0.1542, 0.0914], ["Ag", "8c", -0.0045, 0.6195, 0.9164], ["Ag", "8c", 0.005, 0.1132, 0.4237], ["Ag", "8c", 0.0169, 0.1234, 0.9119], ["Ag", "8c", 0.2261, 0.0863, 0.677], ["Ag", "8c", 0.2528, 0.1298, 0.3343], ["Ag", "8c", 0.2498, 0.1224, 0.8343], ["Ag", "8c", 0.2366, 0.1693, 0.1656], ["V", "8c", 0.0127, 0.7385, 0.7388], ["V", "8c", 0.0135, 0.0345, 0.2464], ["V", "8c", 0.242, 0.0102, 0.9978], ["V", "8c", 0.2406, 0.7189, 0.5004], ["O", "8c", 0.0199, 0.0593, 0.7024], ["O", "8c", 0.0376, 0.6406, 0.2064], ["O", "8c", 0.0631, 0.5267, 0.3324], ["O", "8c", 0.0767, 0.7565, 0.3216], ["O", "8c", 0.0932, 0.6701, 0.6799], ["O", "8c", 0.1241, 0.7035, -0.0074], ["O", "8c", 0.1294, 0.0931, 0.0068], ["O", "8c", 0.144, 0.224, 0.7616], ["O", "8c", 0.1573, 0.5116, 0.0676], ["O", "8c", 0.1631, 0.2193, 0.4277], ["O", "8c", 0.1658, 0.6035, 0.501], ["O", "8c", 0.1712, 0.0451, 0.2337], ["O", "8c", 0.1821, 0.2272, 0.5795], ["O", "8c", 0.1834, 0.5159, 0.9175]], "relaxed_in": "r²SCAN", "starting_structure": "a measured one from the Crystallography Open Database"}, "notes_on_the_results": {"notes": ["Band gap by G₀W₀: 2.99 eV, direct, at Γ. Other k-points, in another valley or along a flat band, lie so near an edge in energy that whether the gap is direct is too close to tell. Taken at face value, the valence band is 0.05 eV lower at the zone-boundary point k = (0, 0.5, 0.5) than at Γ. Here k is in the reciprocal axes of the conventional cell.", "In r²SCAN, G₀W₀'s two edge states lie 1.66 eV apart. With bare exact exchange in place of r²SCAN's exchange and correlation they would lie 11.1 eV apart, so screening takes back 8.1 eV. The quasiparticles' weights Z are 0.74 at the top and 0.78 at the bottom.", "Convergence: 2 k-points, with the screening and the empty bands cut off at 100 eV, give an unconverged 2.58 eV between the final edge states. Extrapolating the mesh, from 1 and 2 points, changes that by −0.01 eV. The DFT code's own correction for the incomplete basis, taken from two further runs on that finer mesh, one without it and one with it and with the program's own choice of bands and screening cutoff, changes those states' separation by +0.42 eV. The numerical error is about ±0.25 eV, mostly from the basis. That error's share from the basis isn't measured for this crystal, but is taken as 40% of the correction, and at least 0.25 eV.", "The compact d levels of Ag and V converge very slowly with the basis in GW, so where they form a band edge, the gap rests on the DFT code's correction for that basis, and may be off by a few tenths of an eV. But its accuracy isn't established for V, where the error may be larger. Spin–orbit coupling changes r²SCAN's gap by under 0.02 eV."], "on_the_method": {"caveats": ["The compact d levels of Ag and V converge very slowly with the basis in GW, so where they form a band edge, the gap rests on the DFT code's correction for that basis, and may be off by a few tenths of an eV. But its accuracy isn't established for V, where the error may be larger.", "The numerical error is about ±0.25 eV, mostly from the basis. That error's share from the basis isn't measured for this crystal, but is taken as 40% of the correction, and at least 0.25 eV."], "uncertainty_of_the_calculation": {"band gap": "0.25 eV"}}}, "run_times": {"this_calculation": ["G₀W₀@r²SCAN quasiparticle energies with their ground state, 2 runs (208 atoms, 7,625 bands, 100 eV screening cutoff): 11 min (1 k-point) and 16 min (2 k-points) on 60 vCPUs (AMD EPYC).", "G₀W₀@r²SCAN quasiparticle energies without the basis correction, with their ground state (208 atoms, 2 k-points, 7,625 bands, 100 eV screening cutoff): 50 min on 60 vCPUs (Intel Xeon).", "G₀W₀@r²SCAN quasiparticle energies with the basis correction, with their ground state (208 atoms, 2 k-points, 4,969 bands, 101 eV screening cutoff): 35 min on 60 vCPUs (Intel Xeon).", "r²SCAN+SOC single point with band energies (208 atoms, 4 k-points, with a search for the band edges over many further k-points): 19 min on 16 vCPUs (AMD EPYC).", "Together these used 117 vCPU-hours."]}}